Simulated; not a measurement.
{"formula": "Pb2MgWO6", "space_group": "Pnma", "property": "phonon spectrum", "method": {"name": "harmonic phonons by finite displacements in r²SCAN", "program": "The DFT code for the forces and phonopy 4.13 for the interpolation, with our own scripts for the force constants and sums", "known_error": "In our tests of r²SCAN on insulators without moments, the highest optical frequency at Γ, without any longitudinal shift, was typically 1.3% from the measured one (91 crystals) and the entropy at 298 K 1.2% (62), with nine in ten within about 6 and 4%, but one soft polar mode was 30% too low."}, "notes": ["The force constants are from frozen waves at 8 distinct wavevectors, on a superlattice that is at least 11 Å across.", "The LO–TO splitting is from Born charges and ε∞ found by perturbation theory with r²SCAN.", "The optical frequencies at Γ are without the shift of the longitudinal modes.", "The sums over the modes are given whether or not the crystal survives to each temperature, and leave out anharmonicity and thermal expansion.", "An instability between the calculated wavevectors could be missed, as could a weak one to a uniform strain.", "The Debye temperature is that of a Debye spectrum with the same mean frequency, and can lie far from the usual one, which rests on the sound waves.", "The dispersion's lines are in the reciprocal axes of the conventional cell, and run from Γ up to the wave that doubles the primitive cell. A point with * is interpolated, which is least sure for the lowest branches, and can make a real mode imaginary. At ζ = 0 the longitudinal modes have their shift for that direction. Only the lowest and the highest modes are listed, and … stands for the rest.", "Wavevectors q are in the reciprocal axes of the conventional cell.", "The vibrations are calculated without spin–orbit coupling, which can shift them with such heavy atoms.", "The remaining notes are on the crystal's structure and ground state.", "The gap in r²SCAN is typically 20 to 30% too narrow, by our tests."], "values": {"has_imaginary_modes": false, "highest_frequency_cm-1": 867, "optical_frequencies_at_gamma_cm-1": [35, 42, 44, 46, 47, 48, 49, 52, 54, 57, 58, 61, 62, 67, 67, 69, 76, 77, 80, 87, 90, 92, 94, 94, 100, 108, 110, 112, 114, 121, 123, 126, 132, 136, 141, 142, 150, 152, 157, 170, 175, 183, 187, 229, 230, 233, 235, 238, 247, 251, 252, 255, 261, 264, 266, 267, 272, 272, 279, 281, 287, 289, 293, 294, 295, 300, 306, 309, 312, 317, 322, 323, 332, 345, 347, 348, 356, 356, 364, 372, 379, 380, 384, 388, 396, 408, 415, 421, 448, 451, 452, 463, 468, 477, 483, 487, 491, 521, 542, 555, 606, 610, 611, 612, 623, 625, 634, 681, 687, 708, 717, 730, 754, 846, 852, 853, 859], "highest_longitudinal_frequency_at_gamma_cm-1": 867, "frequencies_at_zone_boundary_cm-1": {"q = (1/2, 0, 0)": [29, 29, 31, 31, 44, 44, 47, 47, 51, 51, 57, 57, 60, 60, 63, 63, 68, 68, 73, 73, 76, 76, 84, 84, 95, 95, 106, 106, 108, 108, 116, 116, 122, 122, 126, 126, 138, 138, 140, 140, 162, 162, 170, 170, 196, 196, 219, 219, 233, 233, 244, 244, 251, 251, 253, 253, 266, 266, 275, 275, 283, 283, 287, 287, 288, 288, 292, 292, 309, 309, 318, 318, 324, 324, 336, 336, 345, 345, 361, 361, 369, 369, 379, 379, 386, 386, 399, 399, 426, 426, 432, 432, 454, 454, 468, 468, 483, 483, 486, 486, 532, 532, 609, 609, 616, 616, 618, 618, 625, 625, 685, 685, 713, 713, 750, 750, 852, 852, 860, 860], "q = (0, 1/2, 1/2)": [36, 36, 42, 42, 45, 45, 50, 50, 53, 53, 54, 54, 62, 62, 63, 63, 71, 71, 73, 73, 84, 84, 86, 86, 114, 114, 114, 114, 130, 130, 135, 135, 137, 137, 152, 152, 155, 155, 162, 162, 163, 163, 165, 165, 190, 190, 227, 227, 234, 234, 242, 242, 251, 251, 252, 252, 274, 274, 275, 275, 287, 287, 288, 288, 296, 296, 312, 312, 314, 314, 318, 318, 331, 331, 342, 342, 342, 342, 353, 353, 355, 355, 374, 374, 379, 379, 387, 387, 432, 432, 453, 453, 454, 454, 472, 472, 481, 481, 487, 487, 526, 526, 543, 543, 604, 604, 618, 618, 657, 657, 672, 672, 762, 762, 766, 766, 846, 846, 847, 847], "q = (0, 1/2, 0)": [37, 37, 46, 46, 46, 46, 52, 52, 53, 53, 54, 54, 61, 61, 69, 69, 70, 70, 73, 73, 79, 79, 80, 80, 102, 102, 105, 105, 116, 116, 122, 122, 141, 141, 149, 149, 155, 155, 163, 163, 164, 164, 170, 170, 172, 172, 184, 184, 233, 233, 240, 240, 257, 257, 258, 258, 261, 261, 272, 272, 284, 284, 287, 287, 299, 299, 306, 306, 308, 308, 314, 314, 316, 316, 322, 322, 332, 332, 336, 336, 378, 378, 379, 379, 397, 397, 405, 405, 425, 425, 432, 432, 464, 464, 464, 464, 485, 485, 492, 492, 535, 535, 537, 537, 617, 617, 618, 618, 682, 682, 698, 698, 725, 725, 732, 732, 850, 850, 857, 857], "q = (0, 0, 1/2)": [38, 38, 43, 43, 43, 43, 47, 47, 51, 51, 53, 53, 54, 54, 63, 63, 70, 70, 76, 76, 79, 79, 90, 90, 99, 99, 113, 113, 116, 116, 127, 127, 131, 131, 139, 139, 149, 149, 157, 157, 169, 169, 181, 181, 223, 223, 226, 226, 237, 237, 242, 242, 250, 250, 260, 260, 264, 264, 269, 269, 277, 277, 289, 289, 302, 302, 310, 310, 314, 314, 315, 315, 324, 324, 340, 340, 354, 354, 364, 364, 366, 366, 372, 372, 380, 380, 392, 392, 437, 437, 448, 448, 456, 456, 470, 470, 478, 478, 488, 488, 536, 536, 571, 571, 601, 601, 609, 609, 620, 620, 690, 690, 741, 741, 780, 780, 844, 844, 847, 847], "q = (1/2, 0, 1/2)": [40, 40, 42, 42, 45, 45, 49, 49, 51, 51, 54, 54, 55, 55, 64, 64, 70, 70, 75, 75, 82, 82, 94, 94, 100, 100, 114, 114, 114, 114, 127, 127, 132, 132, 134, 134, 144, 144, 147, 147, 194, 194, 200, 200, 201, 201, 208, 208, 236, 236, 248, 248, 254, 254, 259, 259, 262, 262, 271, 271, 286, 286, 290, 290, 302, 302, 303, 303, 313, 313, 314, 314, 324, 324, 339, 339, 358, 358, 360, 360, 365, 365, 373, 373, 386, 386, 387, 387, 439, 439, 442, 442, 459, 459, 467, 467, 483, 483, 486, 486, 540, 540, 571, 571, 605, 605, 605, 605, 621, 621, 687, 687, 741, 741, 780, 780, 844, 844, 847, 847], "q = (1/2, 1/2, 1/2)": [40, 40, 40, 40, 47, 47, 47, 47, 53, 53, 53, 53, 63, 63, 63, 63, 71, 71, 71, 71, 84, 84, 84, 84, 116, 116, 116, 116, 131, 131, 131, 131, 150, 150, 150, 150, 158, 158, 158, 158, 164, 164, 164, 164, 207, 207, 207, 207, 236, 236, 236, 236, 251, 251, 251, 251, 273, 273, 273, 273, 289, 289, 289, 289, 307, 307, 307, 307, 321, 321, 321, 321, 333, 333, 333, 333, 342, 342, 342, 342, 367, 367, 367, 367, 382, 382, 382, 382, 445, 445, 445, 445, 459, 459, 459, 459, 486, 486, 486, 486, 537, 537, 537, 537, 613, 613, 613, 613, 663, 663, 663, 663, 764, 764, 764, 764, 846, 846, 846, 846], "q = (1/2, 1/2, 0)": [41, 41, 41, 41, 49, 49, 49, 49, 54, 54, 54, 54, 67, 67, 67, 67, 73, 73, 73, 73, 80, 80, 80, 80, 109, 109, 109, 109, 119, 119, 119, 119, 142, 142, 142, 142, 156, 156, 156, 156, 170, 170, 170, 170, 172, 172, 172, 172, 240, 240, 240, 240, 248, 248, 248, 248, 273, 273, 273, 273, 285, 285, 285, 285, 302, 302, 302, 302, 313, 313, 313, 313, 325, 325, 325, 325, 332, 332, 332, 332, 377, 377, 377, 377, 400, 400, 400, 400, 432, 432, 432, 432, 462, 462, 462, 462, 490, 490, 490, 490, 535, 535, 535, 535, 616, 616, 616, 616, 687, 687, 687, 687, 731, 731, 731, 731, 854, 854, 854, 854]}, "dispersion_cm-1": {"(ζ, 0, 0)": {"ζ = 0": [0, 0, 0, 35, 42, 44, 46, 47, 48, 49, 52, 56, 57, 58, 61, 62, 67, "…", 754, 852, 853, 859, 860], "ζ = 1/4*": [16, 19, 30, 34, 42, 43, 45, 45, 49, 52, 54, 56, 58, 58, 63, "…", 753, 852, 853, 859, 860], "ζ = 1/2": [29, 29, 31, 31, 44, 44, 47, 47, 51, 51, 57, 57, 60, 60, 63, 63, 68, 68, 73, 73, 76, 76, 84, 84, 95, 95, 106, 106, 108, 108, "…", 685, 685, 713, 713, 750, 750, 853, 853, 860, 860]}, "(0, ζ, 0)": {"ζ = 0": [0, 0, 0, 35, 42, 44, 47, 48, 49, 52, 54, 54, 57, 58, 61, 67, 67, "…", 754, 846, 852, 853, 859], "ζ = 1/4*": [26, 28, 39, 41, 44, 46, 49, 50, 50, 53, 55, 55, 59, 60, 61, "…", 748, 847, 852, 854, 859], "ζ = 1/2": [37, 37, 46, 46, 46, 46, 52, 52, 53, 53, 54, 54, 61, 61, 69, 69, 71, 71, 73, 73, 79, 79, 80, 80, 102, 102, 105, 105, 116, 116, "…", 698, 698, 725, 725, 732, 732, 850, 850, 857, 857]}, "(0, 0, ζ)": {"ζ = 0": [0, 0, 0, 35, 42, 44, 46, 47, 48, 49, 52, 54, 58, 61, 61, 62, 67, "…", 766, 846, 852, 853, 867], "ζ = 1/4*": [28, 31, 38, 43, 43, 47, 47, 48, 51, 53, 53, 53, 55, 55, 63, "…", 772, 844, 850, 851, 857], "ζ = 1/2": [38, 38, 43, 43, 43, 43, 47, 47, 51, 51, 53, 53, 54, 54, 63, 63, 70, 70, 76, 76, 79, 79, 90, 90, 99, 99, 113, 113, 116, 116, "…", 690, 690, 741, 741, 780, 780, 844, 844, 847, 847]}}, "density_of_states": {"bin_width_cm-1": 50, "percent_of_modes": [6, 14, 11, 6, 6, 11, 11, 7, 4, 7, 2, 1, 4, 2, 2, 1, 2, 2]}, "mean_frequency_cm-1": 305, "mean_frequency_by_element_cm-1": {"Pb": 73, "Mg": 305, "W": 185, "O": 402}, "debye_temperature_of_the_mean_frequency_K": 585, "widest_gap_cm-1": 64, "branch_groups": [{"branches": 100, "range_cm-1": [0, 494], "kinetic_energy_percent": {"O": 53, "Pb": 24, "Mg": 12, "W": 11}}, {"branches": 16, "range_cm-1": [521, 780], "kinetic_energy_percent": {"O": 95}}, {"branches": 4, "range_cm-1": [844, 867], "kinetic_energy_percent": {"O": 98}}], "zero_point_energy_meV_per_atom": 56.8, "vibrational_free_energy_meV_per_atom": {"50 K": 56, "100 K": 53, "200 K": 38, "298 K": 16, "600 K": -91, "1000 K": -290}, "vibrational_entropy_J_per_K_mol_atoms": {"50 K": 3.6, "100 K": 9.0, "200 K": 18.4, "298 K": 25.8, "600 K": 41.2, "1000 K": 53.5}, "isochoric_heat_capacity_J_per_K_mol_atoms": {"50 K": 5.5, "100 K": 10.4, "200 K": 16.9, "298 K": 20.1, "600 K": 23.4, "1000 K": 24.4}, "isochoric_specific_heat_at_298_K_J_per_g_K": 0.28, "mean_on_site_force_constant_N_per_m": {"Pb": 98, "Mg": 142, "W": 615, "O": 192}, "rms_displacement_along_one_axis_at_298_K_Å": {"Pb": 0.105, "Mg": 0.079, "W": 0.065, "O": 0.096}, "rms_displacement_along_one_axis_at_0_K_Å": {"Pb": 0.037, "Mg": 0.051, "W": 0.028, "O": 0.06}, "rms_displacement_by_axis_at_298_K_Å": {"Pb": {"a": 0.099, "b": 0.119, "c": 0.096}, "Mg": {"a": 0.081, "b": 0.072, "c": 0.084}, "W": {"a": 0.066, "b": 0.063, "c": 0.066}, "O": {"a": 0.095, "b": 0.098, "c": 0.094}}}, "structure": {"cell": {"a": 11.493, "b": 7.916, "c": 5.738}, "sites": [["Pb", "8d", 0.1473, 0.0067, 0.2093], ["Mg", "4c", 0.3789, 0.25, 0.2462], ["W", "4c", 0.1135, 0.25, 0.7434], ["O", "4c", 0.0026, 0.25, 0.9845], ["O", "4c", 0.01, 0.25, 0.5055], ["O", "4c", 0.2358, 0.25, 0.0275], ["O", "4c", 0.2501, 0.25, 0.5406], ["O", "8d", 0.1341, 0.0102, 0.7732]], "relaxed_in": "r²SCAN", "starting_structure": "a measured one from the Crystallography Open Database"}, "ground_state": {"method": "r²SCAN", "program": "dft", "energy_above_hull_meV_per_atom": 0, "magnetic_order": "none"}, "notes_on_the_results": {"notes": ["The zone's boundary is listed only where a wave doubles the cell. The softest mode there has 86% of its kinetic energy on Pb and 11% on W, and moves the atoms mostly along b. Pb moves furthest."]}, "run_times": {"this_property": ["r²SCAN single point (40 atoms, 32 k-points): 67 s on 4 vCPUs (Intel Xeon).", "r²SCAN single point, 150 runs: from 15 s (40 atoms, 32 k-points) to 79 s (80 atoms, 16 k-points) on 16 vCPUs, summing to 94 min.", "r²SCAN DFPT permittivity and Born charges with their ground state (40 atoms, 36 k-points, further k-points of its own for the field's response): 72 s on 16 vCPUs (Intel Xeon).", "phonopy, phonon spectrum and thermal properties from given force constants (40 atoms): 7 s on 4 vCPUs (AMD EPYC).", "phonopy, phonon density of states from given force constants (40 atoms): 3 s on 4 vCPUs (AMD EPYC).", "phonopy, phonon dispersion from given force constants (40 atoms): 2 s on 4 vCPUs (AMD EPYC).", "Together these used 25 vCPU-hours."]}}